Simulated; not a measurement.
{"formula": "Ti2Ir2BiAs", "space_group": "Pm", "property": "doping limits", "method": {"name": "r²SCAN supercells of the charged native defects, at one k-point, corrected for their size, and set against HSE06's band edges", "program": "VASP 6.6.1, with our DFT code for the band edges and the permittivity, and pydefect 0.10.1 for the correction", "known_error": "Where two crystals' limits differed by 0.75 eV or more, the one with the lower value had reached the higher measured carrier density in 26 of 26 p-type pairs, mostly against three oxides, and 36 of 47 n-type ones, and in wide gaps the limits can be too hopeful by 0.7 eV or more."}, "notes": ["A limit is the Fermi level at which the first of these native defects costs nothing, and says nothing of whether a dopant dissolves or is shallow.", "The remaining notes are on the crystal's structure and ground state.", "With spin–orbit coupling a gap in r²SCAN is usually too narrow, so it needn't be nearer the real one than the gap without."], "caution": "The crystal's structure or ground state is in some doubt; see the notes after the results.", "values": {"host_band_gap_eV": 1.24, "p_type_limit_above_valence_band_eV": -0.19, "n_type_limit_below_conduction_band_eV": 0.17, "growth_for_these_limits": "the best for each doping"}, "structure": {"cell": {"a": 10.539, "b": 4.289, "c": 10.606, "beta": 109.55}, "sites": [["Ti", "1a", 0, 0, 0], ["Ti", "1a", 0.2403, 0, 0.7553], ["Ti", "1a", 0.489, 0, 0.5099], ["Ti", "1a", 0.748, 0, 0.2739], ["Ti", "1b", 0.1194, 0.5, 0.3985], ["Ti", "1b", 0.3729, 0.5, 0.1353], ["Ti", "1b", 0.6128, 0.5, 0.8787], ["Ti", "1b", 0.8736, 0.5, 0.635], ["Ir", "1a", 0.0018, 0, 0.7563], ["Ir", "1a", 0.238, 0, 0.5174], ["Ir", "1a", 0.5071, 0, 0.2729], ["Ir", "1a", 0.7437, 0, 0.0078], ["Ir", "1b", 0.1239, 0.5, 0.1172], ["Ir", "1b", 0.3595, 0.5, 0.8732], ["Ir", "1b", 0.604, 0.5, 0.6242], ["Ir", "1b", 0.8728, 0.5, 0.4009], ["Bi", "1a", 0.2441, 0, 0.2622], ["Bi", "1a", 0.4926, 0, 0.0118], ["Bi", "1a", 0.7433, 0, 0.7555], ["Bi", "1b", 0.8746, 0.5, 0.1407], ["As", "1a", 0.9938, 0, 0.5134], ["As", "1b", 0.1202, 0.5, 0.8783], ["As", "1b", 0.3651, 0.5, 0.6342], ["As", "1b", 0.6203, 0.5, 0.39]], "relaxed_in": "r²SCAN", "starting_structure": "a calculated one from the Open Quantum Materials Database"}, "ground_state": {"method": "r²SCAN", "program": "our DFT code", "energy_above_hull_meV_per_atom": 69, "magnetic_order": "none"}, "notes_on_the_results": {"notes": ["The limits are from vacancies of Ti, Ir, Bi and As; interstitial Ti, Ir, Bi and As; the antisites Ti on Ir, Ti on Bi, Ti on As, Ir on Ti, Ir on Bi, Ir on As, Bi on Ti, Bi on Ir, Bi on As, As on Ti, As on Ir and As on Bi. Of the sites of Ti, Ir, Bi and As, only three each were calculated. Net charges are in brackets, with any spin. The elements' usual charges are no guide here, so each is taken with its electrons paired at growing charges of both signs, up to one that is too great for it, and beyond 4 only as far as its ions' full charges lead. Unpaired electrons are tried where one of those states has a level for them. A listed state needn't be the defect's stable one anywhere in the gap, and at a high charge may include carriers that the host traps beside it. A defect that rebuilds its bonds in a way that wasn't calculated may cost less, which would make a limit too hopeful. The supercell has 72 atoms, and its images lie 10.5 Å apart. There, at one mean-value k-point, away from Γ, VASP relaxed 561 defect structures with PBEsol, and then, with r²SCAN, each defect's best at each charge that it held. A relaxation stops, often at its first step in the second functional, once it is predicted to gain under 4 meV more in the first or 8 meV in the second, and that gain is counted. One that runs out of steps may have up to 50 meV left. The size correction (after Kumagai and Oba) uses a static permittivity of 27.", "Aligned by the mean electrostatic potential, HSE06's valence-band top lies 0.22 eV below r²SCAN's, and its conduction-band bottom 0.18 eV above r²SCAN's, whose gap is 0.85 eV with the supercell's settings. These values leave out spin–orbit coupling, which narrows the ground state's gap by 0.12 eV. The chemical potentials are bounded by the crystal's competing phases, calculated in our DFT code with r²SCAN at 0 K. Any lower form of its own formula is ignored. These energies put the crystal 69 meV per atom above its competing phases of other formulas, so it is taken as level with them, which narrows the chemical potentials' range or fixes them. No growth is in equilibrium with so unstable a crystal. Its own atoms' chemical potentials are on average 0.07 eV higher than those that are used, and one element's may be many times that, which could shift a limit either way.", "p-type limit: −0.19 eV, counted from the valence-band top into the gap, and so inside the band. Only with the Fermi level there would interstitial Ti (4+) cost nothing. By HSE06's edges that is too near the edge to tell whether p-type doping is hindered. This is with chemical potentials, counted from the elements at 0 K, of −1.14 eV for Ti, −0.77 eV for Ir, 0.00 eV for Bi and −0.99 eV for As, in equilibrium with elemental Bi, solid TiIr from OQMD, solid TiIrAs (structure by analogy) and solid Ti₃Ir₄ (structure by analogy). The limit depends on how stable solid TiIr and solid Ti₃Ir₄ really are, for which only a predicted structure was used.", "In that growth, with the Fermi level at the valence-band top, the formation energies, in the order in which the donors would pin it, are 0.76 eV for interstitial Ti (4+), 0.92 eV for Ti on Ir (4+, spin 1/2), 0.78 eV for interstitial Ti (3+, spin 1/2), 0.37 eV for the Ir vacancy (+), 1.28 eV for interstitial Ir (3+), 1.54 eV for Ti on Ir (3+), 1.09 eV for interstitial Ti (2+, spin 1), 2.20 eV for Ir on Bi (4+), 2.80 eV for Ti on Bi (5+), 2.25 eV for Ti on Bi (4+, spin 1/2), 2.88 eV for As on Ir (5+, spin 1/2), 1.83 eV for Ti on Bi (3+, spin 1), 2.55 eV for Ir on As (4+), 1.93 eV for interstitial Bi (3+), 2.71 eV for As on Ir (4+), 2.11 eV for Ti on As (3+, spin 1), 2.14 eV for Ir on Bi (3+, spin 1/2), 2.92 eV for Ir on Ti (4+, spin 1/2), 2.28 eV for As on Ti (3+), 3.82 eV for Bi on Ir (5+, spin 3/2), 1.54 eV for Ti on Bi (2+, spin 3/2), 2.41 eV for interstitial As (3+), 2.51 eV for Ir on As (3+, spin 1/2), 2.51 eV for Ir on Ti (3+, spin 1), 3.42 eV for Bi on Ir (4+), 1.78 eV for Ti on As (2+, spin 1/2), 2.89 eV for Bi on Ti (3+), 2.00 eV for As on Ti (2+, spin 1/2), 3.10 eV for Bi on Ir (3+, spin 1/2), 2.07 eV for Ti on Ir (2+, spin 3/2), 3.14 eV for As on Ir (3+, spin 1/2), 2.12 eV for interstitial Ir (2+, spin 1/2), 2.15 eV for the Ti vacancy (2+), 2.18 eV for Ir on Bi (2+, spin 1), 2.23 eV for interstitial Bi (2+, spin 1/2), 2.31 eV for Ir on Ti (2+, spin 1/2), 2.51 eV for Ir on As (2+, spin 1), 2.58 eV for Bi on Ti (2+, spin 1/2), 3.90 eV for the Bi vacancy (3+), 1.40 eV for Ti on Bi (+, spin 1), 2.99 eV for interstitial As (2+, spin 1/2), 3.05 eV for As on Ir (2+), 1.59 eV for Ti on As (+, spin 1), 1.62 eV for interstitial Ti (+, spin 3/2), 1.81 eV for As on Ti (+), 3.97 eV for the Bi vacancy (2+, spin 1/2), 4.07 eV for Bi on Ir (2+), 2.33 eV for Ir on Ti (+), 2.36 eV for Bi on Ti (+), 2.36 eV for Ir on Bi (+, spin 1/2), 2.40 eV for the Ti vacancy (+, spin 1/2), 2.70 eV for Ir on As (+, spin 1/2), 2.70 eV for interstitial Bi (+, spin 1), 2.79 eV for Ti on Ir (+, spin 2), 2.87 eV for interstitial Ir (+), 3.44 eV for the As vacancy (+), 3.49 eV for interstitial As (+), 3.51 eV for As on Ir (+, spin 1/2), 3.70 eV for the Bi vacancy (+) and 4.67 eV for Bi on Ir (+, spin 1/2). Where a defect costs more at a greater charge, by these energies it never takes that charge with the Fermi level in the gap. Interstitial Ti (4+) has 1 As at 2.66 Å, 4 Ti at 2.71 to 2.86 Å, 3 Bi at 2.83 Å and 6 Ir at 2.86 to 3.17 Å.", "n-type limit: 0.17 eV, counted from the conduction-band bottom into the gap. With the Fermi level there, the Ti vacancy (4−) costs nothing. By HSE06's edges that is too near the edge to tell whether n-type doping is hindered. This is with chemical potentials, counted from the elements at 0 K, of −1.13 eV for Ti, −0.78 eV for Ir, 0.00 eV for Bi and −0.99 eV for As, in equilibrium with elemental Bi, solid TiIr from OQMD, solid TiIrAs (structure by analogy) and solid TiAs from the Materials Project. The limit depends on how stable solid TiIr and solid TiIrAs really are, for which only a predicted structure was used.", "In that growth, with the Fermi level at the conduction-band bottom, the formation energies, in the order in which the acceptors would pin it, are −0.67 eV for the Ti vacancy (4−), 0.06 eV for the Ti vacancy (3−, spin 1/2), 1.24 eV for Ir on As (5−, spin 1/2), 0.83 eV for Ti on As (3−, spin 1), 1.41 eV for Ir on Bi (5−, spin 1/2), 0.29 eV for Ti on Bi (−), 1.26 eV for Ir on Bi (4−, spin 1), 1.29 eV for Ir on As (4−, spin 1), 0.85 eV for Ti on As (2−, spin 1/2), 0.87 eV for the Ti vacancy (2−), 0.88 eV for the Ir vacancy (2−, spin 3/2), 1.43 eV for Ir on Bi (3−, spin 3/2), 1.46 eV for Ir on As (3−, spin 3/2), 1.95 eV for Ir on Ti (4−, spin 1/2), 2.06 eV for the As vacancy (4−, spin 1/2), 0.52 eV for Ti on As (−), 2.27 eV for the Bi vacancy (4−, spin 1/2), 1.87 eV for the Ir vacancy (3−), 2.23 eV for the As vacancy (3−), 2.40 eV for the Bi vacancy (3−, spin 1), 1.71 eV for Ir on Bi (2−), 1.84 eV for Ir on As (2−, spin 1), 0.92 eV for the Ir vacancy (−, spin 1), 5.69 eV for As on Ir (6−), 3.83 eV for Ti on Ir (4−, spin 1/2), 3.10 eV for Ir on Ti (3−, spin 1), 4.22 eV for As on Ir (4−), 3.26 eV for Ti on Ir (3−), 1.12 eV for Bi on Ti (−), 3.56 eV for As on Ti (3−), 2.60 eV for the As vacancy (2−, spin 1/2), 2.73 eV for the Bi vacancy (2−, spin 1/2), 4.16 eV for As on Ir (3−, spin 1/2), 1.49 eV for As on Ti (−), 3.09 eV for interstitial Ti (2−), 3.20 eV for Ir on Ti (2−, spin 3/2), 3.31 eV for Ti on Ir (2−, spin 1/2), 1.75 eV for the Ti vacancy (−, spin 1/2), 3.57 eV for As on Ti (2−, spin 1/2), 3.68 eV for interstitial As (2−, spin 1/2), 5.65 eV for Bi on Ir (3−, spin 1/2), 2.12 eV for Ir on Bi (−, spin 1/2), 4.32 eV for interstitial Bi (2−, spin 1/2), 4.41 eV for As on Ir (2−, spin 1), 2.42 eV for Ir on As (−, spin 1/2), 5.29 eV for Bi on Ir (2−), 2.73 eV for interstitial Ti (−, spin 1/2), 3.10 eV for the As vacancy (−, spin 1), 3.19 eV for the Bi vacancy (−, spin 1), 3.21 eV for interstitial Ir (−), 3.28 eV for Ti on Ir (−), 3.34 eV for Ir on Ti (−, spin 1), 3.65 eV for interstitial As (−), 3.85 eV for interstitial Bi (−, spin 1), 4.18 eV for As on Ir (−, spin 1/2) and 4.89 eV for Bi on Ir (−, spin 1/2). Where a defect costs more at a greater charge, by these energies it never takes that charge with the Fermi level in the gap. Around the Ti vacancy (4−), its 4 nearest Ir (at first 2.59 to 3.00 Å away) move about 0.2 Å outwards, its 3 nearest As (at first 2.94 to 2.99 Å away) move about 0.1 Å inwards, and its 3 nearest Bi (at first 3.07 to 3.11 Å away) move about 0.15 Å inwards.", "The Ti vacancy (4+), the Ti vacancy (3+), the Ir vacancy (3+), the Ir vacancy (2+), the As vacancy (3+), the As vacancy (2+), Ti on Bi (7+), Ti on Bi (6+), Ti on As (5+), Ti on As (4+), Ir on Bi (6+), Ir on Bi (5+), Ir on As (6+), Ir on As (5+), Bi on Ti (4+), Bi on As (2+), Bi on As (+), As on Bi (2+) and As on Bi (+) are left out, since each doesn't hold that charge here, and takes electrons from the valence band or from distant atoms. Interstitial Ti (4−), interstitial Ti (3−), interstitial Ir (3−), interstitial Ir (2−), interstitial Bi (3−), interstitial As (3−), Ti on Bi (3−), Ti on Bi (2−), Bi on Ti (3−), Bi on Ti (2−), Bi on Ir (4−), Bi on As (2−), Bi on As (−), As on Ti (5−), As on Ti (4−), As on Ir (5−), As on Bi (2−) and As on Bi (−) are left out, since each doesn't hold that charge here, and gives electrons to the conduction band or to distant atoms. Whether a defect holds a charge was tested only in PBEsol or r²SCAN, so a state that is left out might be held with the Fermi level between r²SCAN's band edge and HSE06's. Both limits lie beyond r²SCAN's own band edges, so such a state could pin the Fermi level sooner. A hole or an electron in a wide orbital that is made of a band's own states is taken to move with that band's edge from r²SCAN to HSE06. The formation energies above include that change, which is 0.44 eV for the Bi vacancy (+), 0.44 eV for the Bi vacancy (3+), 0.66 eV for the Bi vacancy (2+, spin 1/2), 0.18 eV for interstitial Ir (2+, spin 1/2), 0.44 eV for Ti on Bi (+, spin 1), 0.87 eV for Ti on Bi (3+, spin 1), 1.31 eV for Ti on Bi (5+), 0.66 eV for Ti on Bi (2+, spin 3/2), 1.09 eV for Ti on Bi (4+, spin 1/2), 0.44 eV for Ti on As (+, spin 1), 0.87 eV for Ti on As (3+, spin 1), 0.66 eV for Ti on As (2+, spin 1/2), 0.44 eV for Ir on Ti (3+, spin 1), 0.22 eV for Ir on Ti (2+, spin 1/2), 0.66 eV for Ir on Ti (4+, spin 1/2), 0.44 eV for Bi on Ti (+), 0.87 eV for Bi on Ti (3+), 0.66 eV for Bi on Ti (2+, spin 1/2), 0.44 eV for Bi on Ir (4+), 0.44 eV for Bi on Ir (5+, spin 3/2), 0.44 eV for As on Ti (3+), 0.22 eV for As on Ti (2+, spin 1/2), 0.22 eV for As on Ir (3+, spin 1/2), 0.35 eV for the Ir vacancy (3−), 0.35 eV for interstitial Ti (2−), 0.18 eV for interstitial Ti (−, spin 1/2), 0.18 eV for interstitial Bi (−, spin 1), 0.53 eV for interstitial Bi (2−, spin 1/2), 0.18 eV for Ti on Ir (2−, spin 1/2), 0.53 eV for Ti on Ir (4−, spin 1/2), 0.18 eV for Ti on As (2−, spin 1/2), 0.35 eV for Bi on Ir (2−), 0.53 eV for Bi on Ir (3−, spin 1/2), 0.35 eV for As on Ir (2−, spin 1), 0.35 eV for As on Ir (6−) and 0.18 eV for As on Ir (−, spin 1/2).", "The remaining notes are on the crystal's structure and ground state.", "The ground state's band edges weren't searched for again with spin–orbit coupling, so its gap with that may be too wide.", "Spin–orbit coupling narrows the gap in r²SCAN little, if at all. In our tests on such compounds of Pb, Bi or Po, that gap was typically 20 to 30% narrower than HSE06's, which may itself be too wide."]}, "run_times": {"this_property": ["Our DFT code, r²SCAN single point (24 atoms, 24 k-points): 58 s on 4 vCPUs (Intel Xeon).", "Our DFT code, HSE06 single point with band energies (24 atoms, 48 k-points, bands at 1 k-point): 7.2 min on 32 vCPUs (Intel Xeon).", "Our DFT code, r²SCAN single point with band energies (24 atoms, 48 k-points, bands at 4 k-points): 12 s on 16 vCPUs (AMD EPYC).", "Our DFT code, r²SCAN DFPT Γ-point phonons, permittivity and Born charges with their ground state (24 atoms, 63 k-points, 250-point k-mesh for the density and further k-points of its own for the field's response): 12 min on 16 vCPUs (AMD EPYC).", "pydefect, finite-size charge corrections, 731 runs: 1 to 4 s each on 4 vCPUs, summing to 29 min.", "Its runs, timed or not, include those on the perfect crystal, and any on an element, but not those behind its hull of competing phases."]}}